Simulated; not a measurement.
{"formula": "Be2(BO3)(OH)", "space_group": "Pbca", "property": "band gap", "method": {"name": "HSE06, without phonons or spin–orbit coupling, but for the values that name the coupling", "program": "dft"}, "structure": {"cell": {"a": 4.426, "b": 9.762, "c": 12.139}, "sites": [["Be", "8c", 0.2227, 0.2365, 0.068], ["Be", "8c", 0.24, 0.0015, 0.1889], ["H", "8c", 0.0396, 0.186, 0.7237], ["B", "8c", 0.2267, 0.1057, 0.3933], ["O", "8c", 0.0825, 0.6, 0.1026], ["O", "8c", 0.1173, 0.687, 0.4658], ["O", "8c", 0.1187, 0.5368, 0.3125], ["O", "8c", 0.2051, 0.1618, 0.6746]], "relaxed_in": "r²SCAN", "starting_structure": "a calculated one from the Materials Project"}, "values": {"band_gap_eV": 7.78, "gap_type": "direct", "valence_top_at": "Γ", "conduction_bottom_at": "Γ", "least_direct_gap_eV": 7.78, "band_gap_with_spin_orbit_eV": 7.78}, "ground_state": {"method": "r²SCAN", "program": "dft", "energy_above_hull_meV_per_atom": 0, "band_gap_eV": 6.54, "magnetic_order": "none"}, "notes_on_the_results": {"notes": ["Spin–orbit coupling doesn't change the gap in r²SCAN on this structure, and so is taken not to change HSE06's."], "on_the_method": {"known_error": "In our tests on 19 crystals other than halides to which it gave over 6 eV, HSE06 missed the measured gap, mostly an edge of absorption, by 0.65 eV on average, and was usually too narrow."}}, "run_times": {"this_property": ["HSE06 single point with band energies (64 atoms, 12 k-points, bands at 4 k-points): 32 s on 16 vCPUs (AMD EPYC).", "r²SCAN+SOC single point with band energies (64 atoms, 20 k-points, with a search for the band edges over many further k-points): 31 s on 16 vCPUs (AMD EPYC).", "Together these used 17 vCPU-minutes.", "Of these, the runs added for a study of the band edges with spin–orbit coupling (methods run: r²SCAN+SOC) used 8.3 vCPU-minutes.", "A calculation may also rest on runs that weren't added for it."]}}